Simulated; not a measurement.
{"film": "amorphous In–Ga–Zn oxide (In:Ga:Zn = 1:3:6)", "defect": "one added Cl", "series": "Added Cl atoms in amorphous In–Ga–Zn oxide (In:Ga:Zn = 1:3:6), from site to site", "method": "Plane-wave PAW DFT in our DFT code, at the one k-point (¼, ¼, ¼) and at the film's own fixed lattice. r²SCAN found the structures, with the middle of a smooth cutoff at 330 eV in the searches and then at 540 eV. HSE06, DD-PBE0 and HISS are single points at those structures, at 510 eV. DD-PBE0 has 1/ε∞ = 0.288 of exact exchange, by the film's calculated ε∞, and HISS is a double range-separated hybrid. An even number of electrons was relaxed without spin, and then tested for a lower magnetic state in r²SCAN, but not in the hybrids. \"HSE06, relaxed\" is no single point, but has each structure converged again in HSE06. At each charge DFT relaxed starting structures about the site. Where a first round of those gave a form of the wanted sort, with an even number of electrons, a learned potential proposed more. The lowest form of that sort was taken, which needn't be the lowest in the cell. Where hops were searched, it then settled, step by step, into any lower minimum that it reaches with its charge kept, either over less than 0.2 eV or, if that minimum is no hop away, by a way no higher than its lowest hop. The film wasn't annealed about it. Only the ion Cl⁻ was searched, between the film's atoms or in the place of an O that it pushes out. The first starts lay within about 3.5 Å of the chosen O, and were followed wherever they relaxed to. A formation energy has the Fermi level at the same method's conduction edge, counts Cl from ½Cl₂ at rest, and has Kumagai and Oba's correction for a charge's images. The edges are from a 2×2×2 mesh through Γ. Electrons that spread over more than a quarter of the atoms are the band's, and give no value. Atoms' charges and spins, lengths and harmonic wavenumbers are r²SCAN's, the last with all but the defect's own atoms held. A free energy adds the ideal gases, those atoms' modes and an O₂'s spin states, less the chosen O's three modes for each O of the film that those atoms include or replace, and no other change in the film's vibrations or edges. To see whether the glass itself had relaxed, each of r²SCAN's forms was undone and relaxed, which can miss a gain. A form one hop away wasn't, and may include one. It's the end of a hop that was recorded, and others may end lower. In, Ga and Zn count as bonded to O, F or N within 2.65, 2.35 and 2.5 Å, and to Cl within 0.35 more. Two anions are bonded within 2.1 Å, or 2.3 with Cl. A metal's count of O leaves out an added O₂. Its bond to O is broken or made if it passes that length by 0.15 Å on both sides. Coordinates are in Å from the middle of the defect's anions, or from the O that has most of a lone hole, as are a form's distances to the chosen site and to other forms. The film's change leaves out any atom that is added or taken out, with its bonds.", "film's_making": "The film is modelled by 8 cubic, periodic and stoichiometric cells of 154 atoms, with no surface and no hydrogen of their own. A learned potential cooled each from a melt, at 10 K/ps from 1,900 to 700 K, at no pressure. r²SCAN relaxed the cells to zero pressure, though a cube keeps a shear stress of about 1 GPa, and aged them: it put a vacancy (neutral, and +2) or a proton at each O, or a hydride beside each metal atom, relaxed, undid that and relaxed again, and kept any form that was over 0.04 eV lower with no O–O or metal–metal bond. A wider search can still find lower ones. A sputtered or ALD film isn't made so, and its structure may differ.", "known_errors": "At 30 sites of ten such defects in three compositions, r²SCAN's search was repeated with up to twice the starts and other random shakes. Of their 55 forms, 51 kept their energy within 0.05 eV. The other four differed by 0.3 to 0.5 eV (20 to 35% of r²SCAN's mean gap), two each way, so a search can miss a lower form. In cells four times as large, relaxed again in r²SCAN at the lower cutoff and with no new search, 55 formation energies moved by 0.13 eV, and 39 levels by 0.12 (root mean squares; both about 9% of that gap). Those of charged added O, of two holes and of two trapped electrons moved by up to 0.5. At the same structures, 16 r²SCAN levels differed in VASP by 0.04 eV, and 47 formation energies by 0.08 (root mean squares; 3 and 6% of that gap).", "lab_check": "No energy or level of this defect in an amorphous film was compared with a measurement, so those and their trends with composition are unchecked. In crystals, the enthalpies of making ZnCl₂, GaCl₃ and InCl₃ from their metals' oxides and Cl₂, with O₂ given off, were compared with measured ones, at 298 K and with r²SCAN's harmonic modes. HSE06's were 0.06 eV off for each Cl (a root mean square; 25% of these small enthalpies), within our bar of 0.2 eV, r²SCAN's 28%, DD-PBE0's 24% and HISS's 9%. HSE06's changes between metals were off by 12% of the measured changes, within our bar of 50%. None has dispersion, which would lower these open crystals, so errors may cancel there. HSE06's gap of amorphous InGaZnO₄ is 21% under measured ones, and DD-PBE0's and HISS's are 8 to 9% over.", "cell": {"atoms": "In7 Ga21 Zn42 O84", "side_Å": 12.59, "film's_density_g/cm³": 5.44}, "site": "cell 7, site 91, an O that was chosen at random, apart from its cell's others", "cell's_gap_eV": {"r²SCAN": 1.67, "HSE06": 2.87, "DD-PBE0": 3.94, "HISS": 3.77, "HSE06, relaxed": 2.91}, "calculated_static_permittivity_in_the_correction": 11.7, "charges": [{"charge": "−1", "starting_structures": "45", "it_is": "a chloride ion", "its_anions": [{"atom": "Cl", "its_metals_(and_how_many_O_each_has)": "Zn at 2.37 Å (4 O), Zn at 2.38 Å (3 O)", "Bader_charge_e": -0.66}], "from_the_chosen_site_Å": 2.74, "film's_change": {"furthest_move": "O by 0.80 Å", "move_over_0.5_Å": "1 O and 1 Zn", "bonds_broken": "1 Zn–O"}, "atoms_within_3.5_Å_xyz": "Cl 0.00 0.00 0.00; Zn 0.77 0.97 -2.03; Zn 1.51 -1.71 -0.68; O 0.81 -0.63 2.72; O 0.17 2.76 -1.01; O 1.18 -1.29 -2.49; Zn -0.70 -1.37 -2.65; O -2.28 -1.49 -1.60; O 1.17 -3.02 0.63; O -2.44 2.09 0.89; O 2.65 1.87 0.91; Zn -1.78 2.85 -0.80; Zn 1.30 3.16 0.52", "its_own_atoms'_wavenumbers_cm⁻¹": [232, 215, 124], "formation_energy_eV": {"r²SCAN": -1.37, "HSE06": -1.31, "DD-PBE0": -1.81, "HISS": -1.81, "HSE06, relaxed": -1.33}, "of_which_the_images'_correction_in_r²SCAN_eV": 0.13, "to_add_for_a_free_energy_eV": {"against": "1 bar of Cl₂", "100 °C": 0.34}}], "note_on_the_runs": "A run of rough relaxations has up to four, with the time of all and the steps of the longest.", "run_times": ["rough r²SCAN relaxations of a search, in our DFT code, 13 runs (154 to 155 atoms): 59 to 1,166 s each on 4 vCPUs (AMD EPYC, Intel Xeon).", "relaxations with a learned potential, and not DFT (155 atoms): 5 s on one shared H100.", "r²SCAN relaxation and single point, in our DFT code (155 atoms): 141 s on 8 vCPUs (AMD EPYC).", "single points in HSE06, DD-PBE0, HISS, with the search for lower states, in our DFT code (155 atoms): 55 s on one H100.", "HSE06 relaxation and single point, in our DFT code (155 atoms): 40 s on one H100.", "r²SCAN force constants by finite differences, in our DFT code, 2 runs (154 to 155 atoms): 190 to 215 s each on 8 vCPUs (AMD EPYC).", "the molecule Cl₂ in each method, with its modes, in our DFT code (2 atoms): 319 s on 8 vCPUs (Intel Xeon).", "rough r²SCAN relaxations of a search, in our DFT code (154 atoms): 41 s on 8 vCPUs (AMD EPYC).", "r²SCAN relaxation and single point, in our DFT code (154 atoms): 21 s on one H200.", "single points in HSE06, DD-PBE0, HISS, with the search for lower states, in our DFT code (154 atoms): 49 s on one H200.", "HSE06 relaxation and single point, in our DFT code (154 atoms): 24 s on one H200.", "single points in r²SCAN, HSE06, DD-PBE0, HISS, with the search for lower states, in our DFT code (154 atoms): 91 s on one H200.", "single points in HSE06, with the search for lower states, in our DFT code (154 atoms): 38 s on one H200."]}